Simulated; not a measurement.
{"step": "SiH* → H* + Si*", "covered_by": "Br*, 7 in the cell, or 6.2 a nm²", "face": "Mo(110)", "about": "Part of a network of reactions for the thermal atomic layer deposition of Mo on itself. The slab was cut from the crystal at rev-vdW-DF2's lattice (a = 3.149 Å), and is 6.7 Å thick, with its lowest 50% of atoms held. In rev-vdW-DF2's tests of this slab with Cl, CO and an adatom, a finer k-mesh than the energies' moved an energy of adsorption by up to 0.03 eV (1.5%), a wider cell (where the site was the same) by 0.02 eV (0.8%), and more held layers by 0.02 eV (0.9%), where the percentages are of those energies' mean size. ", "method": "Plane-wave PAW DFT in our DFT code. rev-vdW-DF2 made the structures and vibrations, from starts that learned potentials proposed, and r²SCAN+rVV10, optB88-vdW and RPBE are single points on those structures. optB88-vdW is close kin to rev-vdW-DF2, so their agreement shows little. RPBE has no dispersion, so it binds large fragments too weakly, to the slab and to each other. A star marks what is adsorbed. Energies are electronic, with no zero-point energy unless they say so. PET-MAD ran with D3 dispersion. The slab is Mo64, with its lowest 32 atoms held, in a cell of 1.12 nm² by 22.5 Å, with a dipole correction. Its k-mesh is 2×2 shifted for structures and 3×3 for energies, which are extrapolated from a Gaussian smearing of 0.2 eV. Each energy had a search for lower electronic states. rev-vdW-DF2's also tested for a magnet, and the other methods have spin only where it found one. In a bond or a structure the slab's atoms are marked (s) and the layer's (l), and z is from the slab's highest atom under the layer alone. Atoms count as bonded within 1.22 times the sum of their covalent radii plus 0.1 Å, and hollows of different stacking aren't told apart. Wavenumbers are with the slab held still, so by the reduced mass the stretch of a bond to one of its atoms is too low, by up to about half where that atom is much the lighter. The layer is held still too, so the stretch of a heavy atom's bond to one of its light atoms can be several times too low. The layer's copies are spectators, and whatever the equation names is added to them. Every structure has that same count, which stay whole on the slab but are arranged anew, and its energy is taken against the layer alone, as its own search arranged it, which needn't be the lowest way. What is added can squeeze the spectators into the rest of a small cell, which can cost more than on a wide face at this coverage. Only a metal atom that is added, bare or in a complex, may bond to spectators, and not if one of its ligands is their like. Any other bond to one counts as another species, and so as another step. Whether such a layer would form, or last at a process's temperature, isn't tested here. Each reactant and product is at its lowest found, in a cell of its own with the whole layer.", "the_layer_alone_in_rev-vdW-DF2": {"copies_by_their_bonds": {"Br to 3 Mo": 6, "Br to 4 Mo": 1}}, "search": "The learned potential PET-MAD began 18 scans and 40 guesses with the bonds half made, tried tops in 64 further arrangements of the spectators, and refined the lowest. DFT tried 3 of its lowest paths, and a lower one may exist. Moves between sites, of the spectators too, are taken to be faster than the step.", "known_errors": ["Against 15 barriers of small molecules on Ru, Rh, Ir and NiAl, derived from measurements (three are those of functionals that match molecular beams, one of them RPBE), the mean absolute error was 0.41 eV (46% of the mean size) in rev-vdW-DF2, 0.50 (55%) in r²SCAN+rVV10, 0.35 (39%) in optB88-vdW and 0.16 (18%) in RPBE. On average rev-vdW-DF2 put the 7 from the gas 0.56 eV (77%) too low, the 5 splittings on the surface 0.29 eV (31%) too low and the 3 recombinations 0.28 eV (22%) too high. In rev-vdW-DF2, 29 differences between them of over 0.2 eV (0.87 on average) were 58% off, and 86% had the right sign. So rev-vdW-DF2 missed our pass mark (0.2 eV and 25%, with differences under 50% off and 85% right in sign). RPBE met it. Trends between faces are barely tested. No measured case had a halogen, a precursor or a large ligand, or was on Mo or a silicide.", "That check is of clean faces. Among spectators only two values were checked, water's binding among O on Ru and CO's barrier to burning among O on Rh (with 0.44 of a layer, against the measured 0.5), and the mean absolute error was 0.18 eV (20% of the mean size) in rev-vdW-DF2, 0.33 (37%) in r²SCAN+rVV10, 0.18 (21%) in optB88-vdW and 0.27 (30%) in RPBE. These are too few for a pass.", "A lower arrangement may exist. A fragment that is no step's reactant has seldom had such a start.", "Of 161 random states and tops on covered faces, a search twice as long from another seed found one lower by over 0.1 eV for 29 (18%), by 1.12 eV at most, and only a higher one for 25. It found one for 1 of the 2 that had none.", "In 14 random cases with no spin in the narrower cells, VASP's r²SCAN+rVV10 gave the saddles' heights over their two ends within 0.008 eV of this program's on average (1.0% of their mean size), and 0.04 eV at worst."], "outcome": "The top is a saddle that was converged on DFT's forces, with a negative curvature along its mode. DFT relaxations from its two sides gave the structures before and after it. Those could stop at 0.05 eV/Å, so either may be a shelf and no true minimum.", "top_above_the_reactants_eV": {"covered": {"rev-vdW-DF2": 0.46, "r²SCAN+rVV10": 0.56, "optB88-vdW": 0.48, "RPBE": 0.55, "range": "0.10 eV, 20% of their mean size (0.10 eV without RPBE)"}, "clean": {"rev-vdW-DF2": 0.33, "r²SCAN+rVV10": 0.41, "optB88-vdW": 0.35, "RPBE": 0.41}}, "top_above_the_products_eV": {"covered": {"rev-vdW-DF2": 0.58, "r²SCAN+rVV10": 0.67, "optB88-vdW": 0.55, "RPBE": 0.56, "range": "0.12 eV, 20% of their mean size (0.12 eV without RPBE)"}, "clean": {"rev-vdW-DF2": 0.7, "r²SCAN+rVV10": 0.79, "optB88-vdW": 0.69, "RPBE": 0.68}}, "reaction_energy_eV": {"covered": {"rev-vdW-DF2": -0.11, "r²SCAN+rVV10": -0.12, "optB88-vdW": -0.07, "RPBE": -0.01, "range": "0.11 eV, of values near zero (0.05 eV without RPBE)", "signs": "too near zero to tell"}, "clean": {"rev-vdW-DF2": -0.37, "r²SCAN+rVV10": -0.38, "optB88-vdW": -0.34, "RPBE": -0.27}}, "rise_of_the_top_from_the_clean_face_eV": {"rev-vdW-DF2": 0.56, "r²SCAN+rVV10": 0.66, "optB88-vdW": 0.58, "RPBE": 0.76, "range": "0.20 eV, 31% of their mean size (0.10 eV without RPBE)", "signs": "agree"}, "rates": {"about": "By transition-state theory, at kT/h over the highest in free energy of the top and the two sides, with no tunnelling, diffusion or count of equivalent paths. Where two fragments meet, a constant is per site, and is to be multiplied by both coverages. The adsorbate's atoms vibrate harmonically on a rigid slab, with imaginary modes and those under 50 cm⁻¹ raised to that, which understates the entropy of what is loosely bound. They leave out the layer's own vibrations and the entropy of its arrangements.", "°C": [200, 300, 400], "forward": {"rev-vdW-DF2_zero_point_change_to_the_top_eV": -0.07, "rev-vdW-DF2_prefactor_over_the_top_at_300_°C_per_s": "1.3e+13", "log10_rate_constant_per_s": {"rev-vdW-DF2": [8.8, 9.6, 10.2], "r²SCAN+rVV10": [7.8, 8.8, 9.5], "optB88-vdW": [8.7, 9.5, 10.1], "RPBE": [7.9, 8.9, 9.6], "range": [1.0, 0.8, 0.7], "range_without_RPBE": [1.0, 0.8, 0.7]}}, "backward": {"rev-vdW-DF2_zero_point_change_to_the_top_eV": -0.06, "rev-vdW-DF2_prefactor_over_the_top_at_300_°C_per_s": "1.7e+13", "log10_rate_constant_per_s": {"rev-vdW-DF2": [7.6, 8.7, 9.4], "r²SCAN+rVV10": [6.6, 7.8, 8.7], "optB88-vdW": [7.9, 8.9, 9.6], "RPBE": [7.8, 8.8, 9.5], "range": [1.3, 1.1, 0.9], "range_without_RPBE": [1.3, 1.1, 0.9]}}}, "in_rev-vdW-DF2": {"apart": {"SiH*": "Si to 4 Mo", "H*": "H to 3 Mo", "Si*": "Si to 4 Mo"}, "along_the_path": {"before": {"eV_against_the_top_on_the_structures_mesh": -0.09, "parting_Si1–H2_Å": 1.72, "bonded": "Si to 3 Mo; H to 1 Mo"}, "top": {"eV_against_the_top_on_the_structures_mesh": 0.0, "parting_Si1–H2_Å": 2.23, "bonded": "Si to 3 Mo; H to 1 Mo"}, "after": {"eV_against_the_top_on_the_structures_mesh": -0.27, "parting_Si1–H2_Å": 3.38, "bonded": "Si to 4 Mo; H to 3 Mo"}}, "at_the_top": {"bonds_to_the_slab_Å": {"Si1–Mo(s)": [2.53, 2.53, 2.54], "H2–Mo(s)": [1.77]}, "bader_charge_e": -0.39, "bader_charges_e": {"Si1": -0.07, "H2": -0.32}, "work_function_eV": {"the_layer_alone": 4.38, "with_it": 4.53}, "wavenumbers_cm-1": "481i 151 214 302 346 1683", "to_the_nearest_spectators_Å": ["H2–Br(l) 2.79", "H2–Br(l) 3.12", "Si1–Br(l) 3.55"], "structure_Å": "Si1 0.00 0.00 1.78; H2 1.69 -1.43 1.47; Mo(s) 1.32 -0.94 -0.18; Mo(s) 0.47 1.66 -0.08; Mo(s) -1.41 -0.98 -0.08; Br(l) 4.03 -2.83 2.03; Br(l) 0.54 -4.27 2.06; Br(l) 0.60 3.50 2.00"}}, "run_times": ["a search for a fragment's layers with the learned potential PET-MAD (78 atoms): 1,186 s on 16 vCPUs (AMD EPYC).", "anneals by molecular dynamics, and relaxations with a learned potential, and not DFT (71 atoms): 87 s on one shared H100.", "relaxations with a learned potential, and not DFT (71 atoms): 1 s on one shared H100.", "rev-vdW-DF2 relaxation of a slab in our DFT code, 5 runs (71 atoms): 37 to 108 s each on 16 vCPUs (AMD EPYC, Intel Xeon).", "rev-vdW-DF2 single point on a slab in our DFT code, with a search for lower electronic states, 3 runs (71 to 73 atoms): 21 to 250 s each on 16 vCPUs (AMD EPYC).", "a search for a fragment's poses with the learned potential PET-MAD (66 atoms): 51 s on 16 vCPUs (AMD EPYC).", "a search for a step's saddles with the learned potential PET-MAD, 2 runs (66 to 73 atoms): 449 to 673 s each on 16 vCPUs (AMD EPYC).", "a search for a fragment's poses among spectators with the learned potential PET-MAD (73 atoms): 169 s on 16 vCPUs (Intel Xeon).", "rev-vdW-DF2 search for a saddle and its ends in our DFT code, with the learned potential PET-MAD choosing the steps (73 atoms): 948 s on 16 vCPUs (Intel Xeon).", "r²SCAN+rVV10 single point on a slab in our DFT code, with a search for lower electronic states, 2 runs (71 to 73 atoms): 120 to 138 s each on 16 vCPUs (AMD EPYC).", "optB88-vdW single point on a slab in our DFT code, with a search for lower electronic states, 2 runs (71 to 73 atoms): 43 to 133 s each on 16 vCPUs (AMD EPYC, Intel Xeon).", "RPBE single point on a slab in our DFT code, with a search for lower electronic states, 2 runs (71 to 73 atoms): 31 to 32 s each on 16 vCPUs (AMD EPYC).", "rev-vdW-DF2 force constants of an adsorbate by finite differences in our DFT code (73 atoms): 419 s on 16 vCPUs (AMD EPYC)."]}